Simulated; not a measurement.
{"series": "A molecule breaks one of a surface atom's bonds (the etchant: HF; the surface: Si(100)-(2×1), with one H on each dimer atom; the site: 1; the bond: to *Si (a back bond); the atom's end groups: F; the atom's bonds to the solid: 3; the dopant: P)", "what_changes": "the proton's relay", "about": "These values are gathered from the members' own records, and the series may have further members that aren't given here. A pair of members is compared in the methods that have both. The methods disagree on it if two put it in opposite orders, each by more than any stated margin, and it's otherwise too close to tell if one is within that margin. Signs are counted likewise. A percentage is null where the mean size is within the margin. Agreement between methods doesn't show that they're right.", "quantities": [{"quantity": "the barrier from the lowest earlier minimum on the surface to the saddle, in eV", "methods_and_checks": ["Plane-wave PAW DFT on slabs in VASP 6.6.1, with no zero-point terms. A learned potential proposed the structures, r²SCAN+rVV10 converged them, and any other method is a single point on those. Where 17 saddles from the same search were set against experiments, mostly for small molecules on silicon and metals, r²SCAN+rVV10's energy from the gas was off by 0.38 eV on average (70% of their mean size), and too low in 16. Against seven measured activation energies of eliminations from silanes, halodisilanes and germanes in the gas, r²SCAN+rVV10 with zero-point terms was off by 0.18 eV on average (8%), and missed our mark on the changes between like reactions (0.28 eV off, or about 100% of their mean size). On those molecules ωB97M-V (7%) and CCSD(T) (5%) met our marks. The highest step of one atom's removal didn't predict the measured activation energies of eight whole etches of Si and SiO₂, and missed our mark. Three of those, all by halogens or their atoms, had a stage for which no path to a stable product was found, and the other five were off by 0.8 eV on average (about 80%). These checks, and any counts of repeated searches, are from calculations in our DFT code, another code. The quickest 26 of 28 steps that were searched afresh in both codes had the same sort of outcome, though in one a search found only a part of the path. Their r²SCAN+rVV10 barriers and other energies differed by a mean 0.018 eV (under 2%), and by at most 0.05 eV but for two reaction energies (0.13 and 0.28 eV), whose searches probably found different products. The other 2 weren't compared. RPBE has no dispersion term, so can put a state that dispersion binds, as it does a large adsorbed molecule, far too high. The methods' agreement is therefore also counted without it."], "members": [{"member": "H₂O", "note": "Its own record lists a doubt.", "r²SCAN+rVV10": 1.18, "HSE06-D3(BJ)": 1.45, "rev-vdW-DF2": 1.2, "RPBE": 1.37}, {"member": "none", "note": "Its own record lists a doubt.", "r²SCAN+rVV10": 1.57, "HSE06-D3(BJ)": 1.76, "rev-vdW-DF2": 1.5, "RPBE": 1.62}], "agreement": {"margin": 0.03, "all methods but RPBE": {"on_each_member's_sign": {"agree": 2, "disagree": 0}, "on_each_pair's_order": {"agree": 1, "disagree": 0}}, "all methods": {"on_each_member's_sign": {"agree": 2, "disagree": 0}, "on_each_pair's_order": {"agree": 1, "disagree": 0}}, "HSE06-D3(BJ) against r²SCAN+rVV10": {"on_each_member's_sign": {"agree": 2, "disagree": 0}, "on_each_pair's_order": {"agree": 1, "disagree": 0}, "mean_difference": 0.23, "mean_absolute_difference_as_percent_of_the_mean_size": 16.7, "mean_absolute_difference_in_changes_between_members_as_percent_of_their_mean_size": 20.5}, "rev-vdW-DF2 against r²SCAN+rVV10": {"on_each_member's_sign": {"agree": 2, "disagree": 0}, "on_each_pair's_order": {"agree": 1, "disagree": 0}, "mean_difference": -0.025, "mean_absolute_difference_as_percent_of_the_mean_size": 3.3, "mean_absolute_difference_in_changes_between_members_as_percent_of_their_mean_size": 23.1}, "RPBE against r²SCAN+rVV10": {"on_each_member's_sign": {"agree": 2, "disagree": 0}, "on_each_pair's_order": {"agree": 1, "disagree": 0}, "mean_difference": 0.12, "mean_absolute_difference_as_percent_of_the_mean_size": 8.7, "mean_absolute_difference_in_changes_between_members_as_percent_of_their_mean_size": 35.9}}}, {"quantity": "the largest rise on the whole way from the reactants to the products, any desorption included, in eV", "methods_and_checks": ["Plane-wave PAW DFT on slabs in VASP 6.6.1, with no zero-point terms. A learned potential proposed the structures, r²SCAN+rVV10 converged them, and any other method is a single point on those. Where 17 saddles from the same search were set against experiments, mostly for small molecules on silicon and metals, r²SCAN+rVV10's energy from the gas was off by 0.38 eV on average (70% of their mean size), and too low in 16. Against seven measured activation energies of eliminations from silanes, halodisilanes and germanes in the gas, r²SCAN+rVV10 with zero-point terms was off by 0.18 eV on average (8%), and missed our mark on the changes between like reactions (0.28 eV off, or about 100% of their mean size). On those molecules ωB97M-V (7%) and CCSD(T) (5%) met our marks. The highest step of one atom's removal didn't predict the measured activation energies of eight whole etches of Si and SiO₂, and missed our mark. Three of those, all by halogens or their atoms, had a stage for which no path to a stable product was found, and the other five were off by 0.8 eV on average (about 80%). These checks, and any counts of repeated searches, are from calculations in our DFT code, another code. The quickest 26 of 28 steps that were searched afresh in both codes had the same sort of outcome, though in one a search found only a part of the path. Their r²SCAN+rVV10 barriers and other energies differed by a mean 0.018 eV (under 2%), and by at most 0.05 eV but for two reaction energies (0.13 and 0.28 eV), whose searches probably found different products. The other 2 weren't compared. RPBE has no dispersion term, so can put a state that dispersion binds, as it does a large adsorbed molecule, far too high. The methods' agreement is therefore also counted without it."], "members": [{"member": "H₂O", "note": "Its own record lists a doubt.", "r²SCAN+rVV10": 1.18, "HSE06-D3(BJ)": 1.45, "rev-vdW-DF2": 1.2, "RPBE": 1.37}, {"member": "none", "note": "Its own record lists a doubt.", "r²SCAN+rVV10": 1.57, "HSE06-D3(BJ)": 1.76, "rev-vdW-DF2": 1.5, "RPBE": 1.62}], "agreement": {"margin": 0.03, "all methods but RPBE": {"on_each_member's_sign": {"agree": 2, "disagree": 0}, "on_each_pair's_order": {"agree": 1, "disagree": 0}}, "all methods": {"on_each_member's_sign": {"agree": 2, "disagree": 0}, "on_each_pair's_order": {"agree": 1, "disagree": 0}}, "HSE06-D3(BJ) against r²SCAN+rVV10": {"on_each_member's_sign": {"agree": 2, "disagree": 0}, "on_each_pair's_order": {"agree": 1, "disagree": 0}, "mean_difference": 0.23, "mean_absolute_difference_as_percent_of_the_mean_size": 16.7, "mean_absolute_difference_in_changes_between_members_as_percent_of_their_mean_size": 20.5}, "rev-vdW-DF2 against r²SCAN+rVV10": {"on_each_member's_sign": {"agree": 2, "disagree": 0}, "on_each_pair's_order": {"agree": 1, "disagree": 0}, "mean_difference": -0.025, "mean_absolute_difference_as_percent_of_the_mean_size": 3.3, "mean_absolute_difference_in_changes_between_members_as_percent_of_their_mean_size": 23.1}, "RPBE against r²SCAN+rVV10": {"on_each_member's_sign": {"agree": 2, "disagree": 0}, "on_each_pair's_order": {"agree": 1, "disagree": 0}, "mean_difference": 0.12, "mean_absolute_difference_as_percent_of_the_mean_size": 8.7, "mean_absolute_difference_in_changes_between_members_as_percent_of_their_mean_size": 35.9}}}, {"quantity": "the saddle's energy from the gas, in eV"}, {"quantity": "the adsorption energy, in eV", "methods_and_checks": ["Plane-wave PAW DFT on slabs in VASP 6.6.1, with no zero-point terms. A learned potential proposed the structures, r²SCAN+rVV10 converged them, and any other method is a single point on those. Where 17 saddles from the same search were set against experiments, mostly for small molecules on silicon and metals, r²SCAN+rVV10's energy from the gas was off by 0.38 eV on average (70% of their mean size), and too low in 16. Against seven measured activation energies of eliminations from silanes, halodisilanes and germanes in the gas, r²SCAN+rVV10 with zero-point terms was off by 0.18 eV on average (8%), and missed our mark on the changes between like reactions (0.28 eV off, or about 100% of their mean size). On those molecules ωB97M-V (7%) and CCSD(T) (5%) met our marks. The highest step of one atom's removal didn't predict the measured activation energies of eight whole etches of Si and SiO₂, and missed our mark. Three of those, all by halogens or their atoms, had a stage for which no path to a stable product was found, and the other five were off by 0.8 eV on average (about 80%). These checks, and any counts of repeated searches, are from calculations in our DFT code, another code. The quickest 26 of 28 steps that were searched afresh in both codes had the same sort of outcome, though in one a search found only a part of the path. Their r²SCAN+rVV10 barriers and other energies differed by a mean 0.018 eV (under 2%), and by at most 0.05 eV but for two reaction energies (0.13 and 0.28 eV), whose searches probably found different products. The other 2 weren't compared. RPBE has no dispersion term, so can put a state that dispersion binds, as it does a large adsorbed molecule, far too high. The methods' agreement is therefore also counted without it."], "members": [{"member": "H₂O", "note": "Its own record lists a doubt.", "r²SCAN+rVV10": -0.94, "HSE06-D3(BJ)": -0.83, "rev-vdW-DF2": -0.86, "RPBE": -0.27}, {"member": "none", "note": "Its own record lists a doubt.", "r²SCAN+rVV10": -0.41, "HSE06-D3(BJ)": -0.34, "rev-vdW-DF2": -0.36, "RPBE": -0.05}], "agreement": {"margin": 0.03, "all methods but RPBE": {"on_each_member's_sign": {"agree": 2, "disagree": 0}, "on_each_pair's_order": {"agree": 1, "disagree": 0}}, "all methods": {"on_each_member's_sign": {"agree": 2, "disagree": 0}, "on_each_pair's_order": {"agree": 1, "disagree": 0}}, "HSE06-D3(BJ) against r²SCAN+rVV10": {"on_each_member's_sign": {"agree": 2, "disagree": 0}, "on_each_pair's_order": {"agree": 1, "disagree": 0}, "mean_difference": 0.09, "mean_absolute_difference_as_percent_of_the_mean_size": 13.3, "mean_absolute_difference_in_changes_between_members_as_percent_of_their_mean_size": 7.5}, "rev-vdW-DF2 against r²SCAN+rVV10": {"on_each_member's_sign": {"agree": 2, "disagree": 0}, "on_each_pair's_order": {"agree": 1, "disagree": 0}, "mean_difference": 0.065, "mean_absolute_difference_as_percent_of_the_mean_size": 9.6, "mean_absolute_difference_in_changes_between_members_as_percent_of_their_mean_size": 5.7}, "RPBE against r²SCAN+rVV10": {"on_each_member's_sign": {"agree": 2, "disagree": 0}, "on_each_pair's_order": {"agree": 1, "disagree": 0}, "mean_difference": 0.515, "mean_absolute_difference_as_percent_of_the_mean_size": 76.3, "mean_absolute_difference_in_changes_between_members_as_percent_of_their_mean_size": 58.5}}}, {"quantity": "the reaction energy, in eV", "methods_and_checks": ["Plane-wave PAW DFT on slabs in VASP 6.6.1, with no zero-point terms. A learned potential proposed the structures, r²SCAN+rVV10 converged them, and any other method is a single point on those. Where 17 saddles from the same search were set against experiments, mostly for small molecules on silicon and metals, r²SCAN+rVV10's energy from the gas was off by 0.38 eV on average (70% of their mean size), and too low in 16. Against seven measured activation energies of eliminations from silanes, halodisilanes and germanes in the gas, r²SCAN+rVV10 with zero-point terms was off by 0.18 eV on average (8%), and missed our mark on the changes between like reactions (0.28 eV off, or about 100% of their mean size). On those molecules ωB97M-V (7%) and CCSD(T) (5%) met our marks. The highest step of one atom's removal didn't predict the measured activation energies of eight whole etches of Si and SiO₂, and missed our mark. Three of those, all by halogens or their atoms, had a stage for which no path to a stable product was found, and the other five were off by 0.8 eV on average (about 80%). These checks, and any counts of repeated searches, are from calculations in our DFT code, another code. The quickest 26 of 28 steps that were searched afresh in both codes had the same sort of outcome, though in one a search found only a part of the path. Their r²SCAN+rVV10 barriers and other energies differed by a mean 0.018 eV (under 2%), and by at most 0.05 eV but for two reaction energies (0.13 and 0.28 eV), whose searches probably found different products. The other 2 weren't compared. RPBE has no dispersion term, so can put a state that dispersion binds, as it does a large adsorbed molecule, far too high. The methods' agreement is therefore also counted without it. A relay comes back unchanged, so it can't change this energy. Any differences here only show which forms of the surface and the product each case's search found."], "members": [{"member": "H₂O", "note": "Its own record lists a doubt. It's to the lowest product found. The path's own is -0.31 eV in r²SCAN+rVV10.", "r²SCAN+rVV10": -0.88, "HSE06-D3(BJ)": -0.65, "rev-vdW-DF2": -0.74, "RPBE": -0.36}, {"member": "none", "note": "Its own record lists a doubt. It's to the lowest product found, which is at another bond or site than the path. The path's own is -0.70 eV in r²SCAN+rVV10.", "r²SCAN+rVV10": -0.88, "HSE06-D3(BJ)": -0.65, "rev-vdW-DF2": -0.74, "RPBE": -0.36}], "agreement": {"margin": 0.03, "all methods but RPBE": {"on_each_member's_sign": {"agree": 2, "disagree": 0}, "on_each_pair's_order": {"agree": 0, "disagree": 0, "too_close_to_tell": 1}}, "all methods": {"on_each_member's_sign": {"agree": 2, "disagree": 0}, "on_each_pair's_order": {"agree": 0, "disagree": 0, "too_close_to_tell": 1}}, "HSE06-D3(BJ) against r²SCAN+rVV10": {"on_each_member's_sign": {"agree": 2, "disagree": 0}, "on_each_pair's_order": {"agree": 0, "disagree": 0, "too_close_to_tell": 1}, "mean_difference": 0.23, "mean_absolute_difference_as_percent_of_the_mean_size": 26.1, "mean_absolute_difference_in_changes_between_members_as_percent_of_their_mean_size": null}, "rev-vdW-DF2 against r²SCAN+rVV10": {"on_each_member's_sign": {"agree": 2, "disagree": 0}, "on_each_pair's_order": {"agree": 0, "disagree": 0, "too_close_to_tell": 1}, "mean_difference": 0.14, "mean_absolute_difference_as_percent_of_the_mean_size": 15.9, "mean_absolute_difference_in_changes_between_members_as_percent_of_their_mean_size": null}, "RPBE against r²SCAN+rVV10": {"on_each_member's_sign": {"agree": 2, "disagree": 0}, "on_each_pair's_order": {"agree": 0, "disagree": 0, "too_close_to_tell": 1}, "mean_difference": 0.52, "mean_absolute_difference_as_percent_of_the_mean_size": 59.1, "mean_absolute_difference_in_changes_between_members_as_percent_of_their_mean_size": null}}}]}